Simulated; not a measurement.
{"formula": "Sr2CuUS5", "space_group": "Cmc2_1", "property": "altermagnetism and spin splitting", "method": {"name": "r²SCAN", "program": "dft", "known_error": "Its classing of a given order agreed with a second analysis for all 137 antiferromagnets in our tests, so it is as sure as the calculated order and structure."}, "notes": ["These values belong to the calculated collinear order, which may well not be the real one, and another order would have others.", "The values leave out spin–orbit coupling.", "The remaining notes are on the crystal's structure and ground state.", "A partly filled 5f shell has several states in r²SCAN, and a calculation can end in one that is up to 0.1 eV per atom above the lowest, with another gap and another ranking of the magnetic orders.", "The moments on uranium are the spins alone, without the orbital moment, which opposes the spin and is usually as large or larger. The real moments on uranium, and their order, may be quite different, or they may vanish.", "r²SCAN puts the filled 5f levels of uranium too high and the empty ones too low, so the real gap may be much wider than r²SCAN's.", "The ground state's band edges weren't searched for again with spin–orbit coupling, so its gap with that may be too wide. The ground state's two gaps alone don't show whether spin–orbit coupling has inverted the bands.", "r²SCAN can choose the wrong magnetic order, or give one to a crystal that really has none."], "values": {"is_altermagnet": false, "largest_spin_moment_within_a_sphere_μB": 1.24, "best_other_order_less_best_altermagnet_meV_per_magnetic_atom": -2.2}, "structure": {"cell": {"a": 4.028, "b": 17.028, "c": 12.413}, "sites": [["Sr", "4a", 0, 0.1062, 0], ["Sr", "4a", 0, 0.1138, 0.3548], ["Cu", "4a", 0, 0.4332, 0.2596], ["U", "4a", 0, 0.1997, 0.6658], ["S", "4a", 0, 0.0511, 0.6651], ["S", "4a", 0, 0.2938, 0.0216], ["S", "4a", 0, 0.3013, 0.31], ["S", "4a", 0, 0.352, 0.6749], ["S", "4a", 0, 0.5006, 0.417]], "relaxed_in": "r²SCAN", "starting_structure": "a calculated one from the Alexandria database"}, "ground_state": {"method": "r²SCAN", "program": "dft", "energy_above_hull_meV_per_atom": 0, "magnetic_order": "antiferromagnetic"}, "notes_on_the_results": {"notes": ["In the calculated order, spins are opposed in all of the U–U pairs at 4.03 Å. The real crystal's pattern can be another.", "It isn't an altermagnet, since a translation takes one spin's atoms to the other's, which makes the two spins' bands the same at every k-point. Of the orders that were searched, the best altermagnet lies 2.2 meV per U higher. That compares the best order of each sort on the structure and k-points of the search's rougher runs, and so leaves out what each gains by relaxing."]}}